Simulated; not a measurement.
{"formula": "Ca2Cu6As5", "space_group": "I4/mmm", "property": "orbital make-up of the electronic states", "method": {"name": "r²SCAN, with Löwdin's projections of the states", "program": "our DFT code", "known_error": "In our tests on 61 crystals, our DFT code and VASP agreed within 0.05 eV on a centre and 1 point on a share nine times in ten, but another choice of orbitals often changes a share by 10 to 60% of itself, and typically moves a centre by 0.1 eV, or by 0.3 for an early metal's d and 0.7 for a metal's p."}, "notes": ["Our DFT code projects the states on free atoms' orbitals, made orthogonal by Löwdin's method, and our own script averages over energy, so counts and shares are approximate.", "A shell's centre is the mean energy of the middle 80% of its filled states, over all its element's atoms, and its marks are the means around their 10% and 90% points. Its count includes its share of the bonds, so a formally empty shell has one too.", "Energies are from the Fermi level, and states are counted down to −12 eV, or −17 for As 4s and As 4p. A shell may have gaps between its marks, so its centre is a mean and needn't be a level. Weight in a distant band can pull a mark far out, and the centre too.", "Densities of states are of both spins, and are converged to about 5%, except beside narrow peaks and in dips. Those at the Fermi level are averaged over about 0.1 eV, so beside a steep edge they take in its tail.", "The rest of the states lies in shells that aren't named, such as most elements' outer s, or in no orbital, as between the atoms. Most metals' empty p shells aren't projected on, so their neighbours' counts and shares take in part of that weight.", "The empty d shell of Ca is projected on for the shares, and not for the counts.", "The d shell of Ca is wide enough to take in part of the neighbours' states, so its weight at the Fermi level can be too high."], "values": {"filled_shells": {"Cu 3d": {"electrons_per_atom": 9.7, "centre_eV": -3.38, "lower_mark_eV": -4.7, "upper_mark_eV": -2.1}, "As 4s": {"electrons_per_atom": 1.7, "centre_eV": -11.99, "lower_mark_eV": -13.5, "upper_mark_eV": -5.9}, "As 4p": {"electrons_per_atom": 4.2, "centre_eV": -4.21, "lower_mark_eV": -6.6, "upper_mark_eV": -1.0}}, "states_at_the_fermi_level_per_eV_per_atom": 0.22, "mean_states_per_eV_per_atom_in_ranges_from_the_fermi_level": {"−1.5 to 0 eV": 0.33, "−0.3 to 0 eV": 0.25, "0 to 0.3 eV": 0.23, "0 to 1.5 eV": 0.26}, "shares_at_the_fermi_level_percent": {"As 4p": 57, "Cu 3d": 24, "Ca 3d": 6, "As 4s": 5, "the rest": 9}, "states_at_the_fermi_level_per_eV_per_atom_of_its_element": {"Ca 3d": 0.084, "Cu 3d": 0.11, "As 4s": 0.026, "As 4p": 0.32}}, "structure": {"cell": {"a": 4.12, "c": 26.17}, "sites": [["Ca", "4e", 0, 0, 0.1478], ["Cu", "4d", 0, 0.5, 0.25], ["Cu", "8g", 0, 0.5, 0.0522], ["As", "2a", 0, 0, 0], ["As", "4e", 0, 0, 0.3007], ["As", "4e", 0, 0, 0.3975]], "relaxed_in": "r²SCAN", "starting_structure": "a calculated one, made by putting other elements into a structure from the Materials Project or the Crystallography Open Database and relaxing it with the learned potential PET-OMat"}, "ground_state": {"method": "r²SCAN", "program": "our DFT code", "energy_above_hull_meV_per_atom": 23, "magnetic_order": "none"}, "notes_on_the_results": {"notes": ["Within 1.5 eV of the Fermi level the density of states, per eV and atom and averaged over about 0.1 eV, is highest (0.57) at the lower end of that range. Within 1.5 eV of the Fermi level it is lowest (0.20) at the upper end of that range."]}, "run_times": {"this_property": ["Our DFT code, r²SCAN single point with density of states, 2 runs (13 atoms, 9×9×9 k-mesh, 16×16×16 k-mesh for the density of states): 50 to 63 s each on 16 vCPUs (AMD EPYC).", "Of these, the runs added for the analysis of the shells (methods run: r²SCAN) used 13 vCPU-minutes.", "Of these, the runs added for the analysis of the Fermi level (methods run: r²SCAN) used 17 vCPU-minutes.", "A calculation may also rest on runs that weren't added for it."]}}